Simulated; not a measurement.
{"formula": "LaPdAg2In4", "space_group": "R-3m", "property": "plasma frequency and Fermi velocity", "method": {"name": "r²SCAN", "program": "The DFT code and BoltzTraP2 26.3.1", "known_error": "In our tests on 28 metals, its plasma frequencies missed the measured ones by 13% in the median and were mostly too high, most of all in the magnets Fe and FeSn, at 1.7 and 2.6 times the measured."}, "notes": ["BoltzTraP2 interpolated the bands from 319 irreducible k-points. The sums over the Fermi surface are at 300 K, without spin–orbit coupling. The plasma frequency is Drude's, unscreened. All electrons are taken to have one mean free path λ, which isn't calculated. Correlations that make electrons heavier are left out."], "values": {"plasma_frequency_eV": 4.69, "rms_fermi_velocity_1e5_m_per_s": 6.7, "resistivity_times_mean_free_path_1e-16_ohm_m2": 15.8, "lowest_plasma_frequency_eV": 3.47, "highest_plasma_frequency_eV": 5.19, "resistivity_times_mean_free_path_along_best_axis_1e-16_ohm_m2": 13.1, "resistivity_times_mean_free_path_along_worst_axis_1e-16_ohm_m2": 26.6}, "structure": {"cell": {"a": 4.675, "c": 28.526}, "sites": [["La", "3a", 0, 0, 0], ["Pd", "3b", 0, 0, 0.5], ["Ag", "6c", 0, 0, 0.2413], ["In", "6c", 0, 0, 0.1321], ["In", "6c", 0, 0, 0.4002]], "relaxed_in": "r²SCAN", "starting_structure": "a calculated one from the Alexandria database"}, "ground_state": {"method": "r²SCAN", "program": "dft", "energy_above_hull_meV_per_atom": 101, "magnetic_order": "none"}, "notes_on_the_results": {"notes": ["The plasma frequency is 5.19 eV in the ab plane and 3.47 along c, with a root mean square of 4.69. On their own k-mesh, these sums have 0.42 states per eV and atom at the Fermi level.", "The resistivity times λ is 13.1 × 10⁻¹⁶ Ω m² in the ab plane and 26.6 along c, with a harmonic mean of 15.8."]}, "run_times": {"this_property": ["r²SCAN single point with band energies (8 atoms, 338 k-points, bands at 50 k-points): 23 s on 4 vCPUs (Intel Xeon).", "r²SCAN single point with band energies, 4 runs (8 atoms, 338 k-points): from 7 s (bands at 144 k-points) to 15 s (bands at 320 k-points) on 16 vCPUs (AMD EPYC), summing to 46 s.", "BoltzTraP2, band interpolation and Boltzmann transport, 3 runs (8 atoms, 6 bands): from 6 s (50 irreducible k-points) to 7 s (319 irreducible k-points) on 4 vCPUs (AMD EPYC), summing to 19 s.", "Together these used 15 vCPU-minutes."]}}